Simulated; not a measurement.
{"property": "XPS core-level shifts at a defect", "host": "germanium", "formula": "Ge", "space_group": "Fd-3m", "defect": "As on a site of Ge", "symbol": "As_Ge(+1)", "charge": 1, "series": ["Core-level shifts of the host's atoms around a guest on a site of Ge in germanium"], "method": "Every value is calculated by DFT, and not measured, in the plane-wave PAW program VASP 6.6.1. The cell has 216 sites, on the measured lattice (at 298 K, doi:10.1107/S0021889875010965), with one mean-value k-point, a cutoff of 410 eV, a finer grid for the density than usual and the PAW files As_GW and Ge_GW. The Ge that gets a hole has Ge_d_GW instead, whose d shell is in the valence, both with the hole and without, but not in the relaxation or the table of atoms. The start is the lowest state of this charge in an earlier search of many sites, shapes and spins, in r²SCAN and HSE06. Its relaxation is in the meta-GGA r²SCAN, as a closed shell. That state's bonds, charges and core levels are used to choose at most three atoms, within 5.5 Å of the defect. On that structure, r²SCAN, the screened hybrid HSE06 and the GGA PBEsol give each one's binding energy as the difference of two total energies (ΔSCF), without and with a whole core hole. Its electron leaves the cell, the valence electrons relax, and the atoms and the other core electrons are held. The hole has no spin, and there is no spin–orbit coupling. Such an energy holds a constant of the PAW file, so only its shift is given, from a reference in the same supercell. Our own code aligns each cell with the perfect one by its far atoms' core levels, and takes out the potential of a charged defect's images, as Kumagai and Oba's point charges (Phys. Rev. B 89, 195205) in the crystal's calculated static permittivity. Bader charges are from critic2, with the smooth valence density summed in the whole density's basins, so they can differ from all-electron ones. The warm-ups start from neutral atoms' density, which in a charged cell draws a harmless warning from VASP's mixer (BRMIX).", "definitions": "A positive shift is to a higher binding energy. It's that between two peaks of one sample, with one Fermi level, in the limit of few defects. A defect that moves the Fermi level also moves all the peaks together, which isn't counted. A charged defect's own potential is counted, with no screening by free carriers or by a nearby defect of the other sign. The initial-state part is from the Kohn–Sham core level in the ground state, and the screening part is the rest, which is negative where the electrons screen the hole better than at the reference. The final state is the one that an SCF with a closed shell reached, and there are no satellites, widths or intensities. Few atoms lie beside a dilute defect, so a shift doesn't show that its peak could be seen. A small v is a vacancy.", "lab_check": "This method missed its lab check, whose mark was a mean miss of 25%. On 36 shifts of a host's atom with one or two known bonds changed, r²SCAN's mean miss was 0.63 eV, or 56% of the measured shifts' mean size (59% in HSE06 and 52% in PBEsol). Of the 34 that were measured at 0.3 eV or more, it gave 33 the right sign and 1 almost no shift, but it gave the smaller shift of Si–H in silicon the wrong sign. All are lines of O, C, Si, Ge or As, so no metal's line was checked, and none was measured at a lone defect in a bulk crystal. They are of the same bond at a surface, at an interface or in a film, where its strain, screening and charge differ. Our shift was too large in 13 of the 14 where our defect was charged (mostly O–H), and too small in 15 of the 22 where it was neutral. On 6 shifts between two forms of a guest, mostly in heavily doped or implanted samples, r²SCAN's mean miss was 2.55 eV (89%), with every sign right. Most of that miss is from two shifts in SiO₂ between forms of opposite charge, which it made about 2.5 times too large.", "known_error": "In our tests in r²SCAN, a cell about twice as large moved 35 shifts at 16 charged defects by a mean 0.02 eV (1.5% of their mean size) and at most 0.08, and 12 shifts at 6 neutral ones by a mean 0.04 eV (6%) and at most 0.15, at a deep defect in silicon. A cutoff of 600 eV with harder PAW files for the light elements moved 20 shifts by a mean 0.01 eV (0.7%). Like atoms' core levels in the perfect cells differ by up to 0.04 eV, and mostly by under 0.01, so a shift of under 0.1 eV means little. Searching 61 defects again, with three times the random moves, found a lower state at 7 of their 183 stable charges (4%).", "notes": ["As's own line isn't given, as this defect is the reference for As's other forms in this crystal.", "With one k-point, atoms that should be alike beside a deep defect in silicon can differ in their places and shifts, and the most shifted of them is the one given. This host's narrow gap probably gives it the same error."], "lines": [{"line": "Ge 2p", "atom": "Ge4", "which": "the Ge whose bonds the defect changes most, or one of several such, which is on or near a site of its own, 2.5 Å from the nearest part of the defect", "neighbours_in_r²SCAN": "3 Ge at 2.45 to 2.46 Å and 1 As at 2.49 Å", "Bader_charge_in_r²SCAN_e": 0.11, "against": "the line of Ge in the perfect crystal", "note": "With the hole the lowest empty level lies only 0.19 eV in PBEsol above the highest filled one, at this k-point. So some charge may have fallen towards that hole, or another final state may lie close by, and this shift is less sure.", "shift_eV": {"r²SCAN": 0.55, "HSE06": 0.57, "PBEsol": 0.49}, "agreement_between_methods": "The three methods agree on the sign. They span 0.08 eV, or 15% of their mean size.", "parts_in_r²SCAN_eV": {"initial_state": 0.53, "screening": 0.02}, "alignment_and_images_included_in_r²SCAN_eV": 0.15, "reference_sites_in_r²SCAN": [{"neighbours": "4 Ge at 2.45 Å", "Bader_charge_e": 0.0}]}], "structure_in_r²SCAN": {"shape": "One As lies on a 4-fold site of Ge, with 4 Ge at 2.49 to 2.50 Å.", "largest_force_eV_per_Å": 0.02, "triplet_above_the_closed_shell_at_this_structure_and_k_point_eV": 0.66, "nearest_and_most_shifted_atoms": {"columns": "atom, x, y and z (Å from the defect's middle), Bader charge (e), and initial-state shift (eV; Ge 2p) from its own site in the perfect crystal, or for one of the defect's own atoms from its reference. The initial-state shifts of Ge are rough here, with the d shell frozen, which has moved them by up to 0.6 eV, or more than their size", "rows": ["As1 0.000 0.000 0.000 -0.42 –", "Ge2 -1.440 1.436 1.442 +0.11 +0.60", "Ge3 1.436 -1.440 1.442 +0.11 +0.60", "Ge4 -1.441 -1.441 -1.436 +0.11 +0.60", "Ge5 1.441 1.441 -1.440 +0.11 +0.59", "Ge6 -2.835 2.832 -0.018 +0.00 +0.24", "Ge7 -2.835 0.019 -2.832 +0.00 +0.24", "Ge8 2.834 -0.022 -2.833 +0.00 +0.24", "Ge9 2.832 -2.835 -0.018 +0.00 +0.24", "Ge10 -0.021 2.834 -2.833 +0.00 +0.24", "Ge11 0.019 -2.836 -2.832 +0.00 +0.24", "Ge12 2.834 2.834 0.022 +0.00 +0.24", "Ge13 0.019 2.832 2.836 +0.00 +0.24", "Ge14 2.832 0.019 2.836 +0.00 +0.24", "Ge15 -2.837 -2.838 0.026 +0.00 +0.24", "Ge16 -2.837 -0.025 2.839 +0.00 +0.24", "Ge17 -0.024 -2.838 2.839 +0.00 +0.24"]}, "primitive_cell_Å": ["0.0000 2.8289 -2.8289", "-2.8285 -2.8288 0.0000", "0.0000 2.8289 2.8289"], "supercell_matrix": [[3, 6, 3], [3, 0, 3], [3, 0, -3]], "nearest_image_Å": 17}, "run_times": ["r²SCAN relaxation in VASP, with core levels and a triplet's single point (216 atoms): 1,334 s on 16 vCPUs (AMD EPYC).", "r²SCAN relaxation of the perfect cell in VASP, with core levels (216 atoms): 403 s on 16 vCPUs (AMD EPYC).", "r²SCAN single point in VASP, and its Bader charges in critic2, 2 runs (216 atoms): 732 to 897 s each on 16 vCPUs (AMD EPYC, Intel Xeon).", "r²SCAN single points without a core hole and with each, in VASP, from a semilocal warm-up, 2 runs (216 atoms): 1,184 to 2,461 s each on 16 vCPUs (AMD EPYC, Intel Xeon).", "HSE06 single point without a core hole, in VASP, from a semilocal warm-up, 3 runs (216 atoms): 1,335 to 2,686 s each on 16 vCPUs (AMD EPYC, Intel Xeon).", "HSE06 single point with a core hole, in VASP, from a semilocal warm-up, 2 runs (216 atoms): 1,995 to 2,507 s each on 16 vCPUs (AMD EPYC).", "PBEsol single points without a core hole and with each, in VASP, from a semilocal warm-up, 2 runs (216 atoms): 379 to 601 s each on 16 vCPUs (AMD EPYC).", "PBEsol single point without a core hole, in VASP, from a semilocal warm-up (216 atoms): 180 s on 16 vCPUs (AMD EPYC)."]}